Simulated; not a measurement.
{"material": "amorphous Ge₄₄Si₁₃S₃₀Te₁₃", "nominal_atomic_percent": {"Ge": 44.0, "S": 30.0, "Si": 13.0, "Te": 13.0}, "how_its_cells_were_made": "A learned potential (a NEP) cooled 6 melts of about 100 atoms (starting temperature 1200 K) at 0.7 K/ps, under 0.3 GPa, and another, PET-MAD, annealed them. VASP, in r²SCAN+rVV10 without spin, then relaxed each glass's atoms and volume at 0 K. The melts were cooled under a load, which was chosen to bring six trial glasses near their measured densities. So fast a quench leaves more disorder than a real glass has, and the composition may really crystallise or unmix.", "cell": "Number 6 of 6. One cell's values scatter about the glass's.", "atoms_in_the_cell": {"Ge": 44, "S": 30, "Si": 13, "Te": 13}, "structure": {"method": "A learned potential's quench, last relaxed in r²SCAN+rVV10 by our DFT code.", "cubic_cell_side_angstrom": 13.781, "positions_angstrom": {"Ge": [[0.03, 10.38, 10.95], [1.6, 7.03, 2.64], [11.06, 5.87, 6.65], [0.5, 12.85, 11.19], [11.63, 9.78, 0.91], [7.13, 9.75, 8.77], [2.09, 6.69, 5.21], [2.62, 6.11, 10.28], [1.38, 8.11, 7.24], [11.59, 11.57, 6.13], [3.5, 7.97, 11.59], [0.82, 11.09, 5.37], [0.32, 4.06, 8.25], [4.17, 11.53, 7.38], [12.74, 2.48, 11.98], [1.73, 0.54, 9.6], [9.17, 8.45, 9.23], [4.91, 11.3, 11.62], [8.64, 6.12, 9.7], [4.61, 6.58, 5.01], [12.52, 4.81, 4.94], [5.61, 6.22, 7.21], [11.66, 4.13, 8.32], [3.2, 9.46, 8.39], [11.5, 10.51, 12.25], [6.66, 11.63, 7.37], [11.79, 13.63, 8.23], [10.84, 5.28, 10.29], [1.07, 4.49, 5.87], [7.62, 13.73, 8.36], [3.96, 13.56, 8.83], [13.13, 9.66, 7.11], [6.97, 9.96, 11.24], [5.76, 3.47, 10.11], [7.96, 11.17, 5.36], [2.64, 10.18, 10.76], [9.06, 2.62, 5.55], [11.01, 8.27, 7.55], [5.3, 8.18, 8.57], [12.26, 0.38, 10.8], [5.79, 7.75, 10.95], [0.62, 6.4, 8.93], [0.97, 2.91, 10.45], [9.42, 9.38, 11.56]], "S": [[2.19, 4.72, 1.74], [8.1, 13.45, 1.11], [5.92, 2.01, 13.47], [8.95, 5.21, 5.91], [10.72, 4.8, 0.33], [8.61, 7.0, 2.6], [2.59, 4.27, 11.77], [0.91, 0.78, 7.47], [5.42, 5.58, 3.13], [3.3, 7.13, 13.67], [4.41, 1.37, 7.27], [12.39, 11.94, 1.58], [8.23, 3.16, 1.68], [5.7, 8.5, 4.48], [13.73, 6.03, 13.14], [1.93, 12.92, 2.1], [6.67, 11.25, 3.49], [9.36, 10.31, 1.35], [4.68, 11.9, 0.05], [8.97, 2.69, 11.95], [13.47, 11.14, 8.78], [6.34, 8.57, 0.99], [6.94, 5.37, 13.19], [9.42, 7.59, 13.0], [2.0, 0.01, 12.64], [5.97, 0.95, 3.24], [1.44, 10.42, 0.08], [7.02, 3.2, 8.17], [13.09, 12.7, 4.88], [0.86, 9.81, 3.41]], "Si": [[1.97, 5.5, 13.6], [2.62, 0.93, 6.2], [7.7, 5.15, 7.73], [10.78, 3.88, 12.2], [6.74, 5.59, 11.05], [6.98, 1.45, 1.44], [6.51, 7.4, 2.8], [0.56, 11.27, 1.89], [2.59, 12.22, 0.18], [7.57, 3.4, 13.46], [8.5, 8.42, 0.97], [12.8, 4.73, 0.82], [7.45, 13.16, 3.11]], "Te": [[3.3, 12.47, 5.08], [13.63, 2.34, 0.63], [9.92, 9.42, 5.11], [9.31, 13.4, 4.83], [12.38, 7.42, 10.25], [11.43, 2.61, 4.24], [3.89, 4.64, 8.46], [10.08, 2.08, 8.14], [5.91, 13.68, 10.56], [9.68, 12.14, 9.23], [2.17, 2.59, 4.41], [10.29, 12.86, 12.0], [12.66, 6.37, 2.8]]}}, "density": {"method": "The volume that VASP's r²SCAN+rVV10 gave after the learned potential's quench.", "known_error": "It was about 4% under the measured density in 32 chalcogenide glasses and films.", "g_per_cm3": 3.92}, "thermal_conductivity": {"method": "Calculated by the harmonic theory of Allen and Feldman, in r²SCAN+rVV10 without spin, by our plane-wave PAW DFT code. That relaxed the cell's atoms again at its volume, to 0.003 eV/Å, and found its force constants by perturbation theory, at 300 eV and Γ. They were interpolated to 4×4×4 wavevectors. The long-ranged forces of the Born charges are left out in this cell, where the filled and empty levels at that k-point, which may be a defect's, lie within 0.5 eV, and the levels there are smeared by 0.05 eV. A mode's diffusivity sums its couplings to the others by the heat flux, and we gave that sum's delta function a Gaussian's standard deviation of 0.57 meV, which is four spacings of the lower half of the modes. The modes have Bose–Einstein statistics, and the structure is frozen at every temperature. Anharmonicity, the long free paths of sound waves, any electrons' heat and a film's interfaces are left out.", "known_error": "It usually reads low, and it failed its check on changes. For about 35 chalcogenide glasses and films at room temperature, it gave a median of about 0.75 of the measured value, and 0.6 to 1.15 for eight in ten. Most bulk selenides read about 0.7, as did Ge₂Sb₂Te₅, the best-measured film, while one laboratory's films and two Te-rich glasses mostly read high. It followed the changes among bulk Ge–Ga–Se glasses, but among like tellurides it did worse than assuming none. Other temperatures are unchecked, and many such glasses soften or crystallise below 600 K.", "at_300_k_w_per_m_k": 0.217, "along_x_y_and_z_at_300_k_w_per_m_k": [0.238, 0.193, 0.219], "by_temperature_w_per_m_k": {"100 K": 0.184, "150 K": 0.202, "200 K": 0.21, "250 K": 0.215, "300 K": 0.217, "400 K": 0.22, "500 K": 0.221, "600 K": 0.222}}, "run_times": ["r²SCAN+rVV10 relaxation, perturbation theory and Allen–Feldman sums in our DFT code (100 atoms): 642 s on 16 vCPUs (AMD EPYC)."]}